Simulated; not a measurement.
{"formula": "C8H10FeO4", "space_group": "P-1", "property": "Bader charges", "method": {"name": "r²SCAN+rVV10, with Bader's analysis of the density", "program": "our DFT code", "known_error": "In our tests on over 100 crystals, our DFT code's and VASP's mean charges of an element differed by 0.01 e in the median, and by about 0.3 e at most, in perchlorates, where our DFT code's match a calculation with all the electrons."}, "notes": ["Sites are numbered by element in the order of the structure's list, and are given only where an element's atoms differ by 0.05 e or more.", "A Bader charge is not an oxidation state: in a salt it's usually smaller, and in an alloy it also counts how the atoms share the space.", "Our own script averages the atoms' charges, and gives any maximum of the density on a bond between two like atoms of a non-metal or metalloid to those atoms.", "The remaining notes are on the crystal's structure and ground state.", "Without a U, the gap in r²SCAN+rVV10 of a compound with moments on an open d shell can be several times too narrow.", "r²SCAN+rVV10 can choose the wrong magnetic order, or give one to a crystal that really has none."], "values": {"mean_charges_e": {"Fe": 1.47, "H": 0.01, "C": 0.43, "O": -1.26}, "charges_of_unlike_sites_e": {"H1": 0.0, "H2": 0.06, "H3": 0.04, "H4": -0.01, "H5": 0.03, "H6": -0.01, "H7": 0.02, "H8": -0.01, "H9": -0.01, "H10": 0.01, "C1": 0.03, "C2": 0.01, "C3": 0.03, "C4": 0.03, "C5": 1.65, "C6": 0.01, "C7": 0.04, "C8": 1.67}, "mean_basin_volumes_Å3": {"Fe": 9.9, "H": 6.7, "C": 7.1, "O": 15.6}}, "structure": {"cell": {"a": 5.142, "b": 6.534, "c": 13.069, "alpha": 99.48, "beta": 100.93, "gamma": 102.25}, "sites": [["Fe", "2i", 0.2398, 0.3941, 0.4548], ["H", "2i", 0.0436, 0.9938, 0.1456], ["H", "2i", 0.0859, 0.9759, 0.6744], ["H", "2i", 0.1294, 0.704, 0.7859], ["H", "2i", 0.1629, 0.9408, 0.9612], ["H", "2i", 0.1771, 0.3449, 0.78], ["H", "2i", 0.258, 0.339, 0.9721], ["H", "2i", 0.312, 0.8234, 0.2188], ["H", "2i", 0.4708, 0.8476, 0.8466], ["H", "2i", 0.4514, 0.7593, 0.0336], ["H", "2i", 0.4853, 0.5107, 0.1552], ["C", "2i", 0.1678, 0.0074, 0.8899], ["C", "2i", 0.2681, 0.8644, 0.81], ["C", "2i", 0.2884, 0.9605, 0.7111], ["C", "2i", 0.3452, 0.2371, 0.9201], ["C", "2i", 0.3727, 0.8069, 0.6323], ["C", "2i", 0.3756, 0.3291, 0.8218], ["C", "2i", 0.4826, 0.1843, 0.7432], ["C", "2i", 0.5036, 0.2871, 0.6487], ["O", "2i", 0.1847, 0.6561, 0.5667], ["O", "2i", 0.293, 0.2424, 0.5733], ["O", "2i", 0.2763, 0.5782, 0.3476], ["O", "2i", 0.3784, 0.1773, 0.3635]], "relaxed_in": "r²SCAN+rVV10", "starting_structure": "a measured one from the Crystallography Open Database"}, "ground_state": {"method": "r²SCAN+rVV10", "program": "our DFT code", "energy_above_hull_meV_per_atom": 115, "magnetic_order": "antiferromagnetic"}, "notes_on_the_results": {"notes": ["The basins leave out 5% of the cell, where the density is under 0.001 electrons per bohr³."]}, "run_times": {"this_property": ["Our DFT code, r²SCAN+rVV10 single point with Bader charges (92 atoms, 64 k-points, spin-polarised): 2.5 min on 16 vCPUs (AMD EPYC)."]}}